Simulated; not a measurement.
{"step": "H2O2* → OOH* + H*", "covered_by": "CH2CHCH2*, 3 in the cell, or 2.7 a nm²", "face": "Mo(110)", "about": "Part of a network of reactions for the thermal atomic layer deposition of Mo on itself. The slab was cut from the crystal at rev-vdW-DF2's lattice (a = 3.149 Å), and is 6.7 Å thick, with its lowest 50% of atoms held. In rev-vdW-DF2's tests of this slab with Cl, CO and an adatom, a finer k-mesh than the energies' moved an energy of adsorption by up to 0.03 eV (1.5%), a wider cell (where the site was the same) by 0.02 eV (0.8%), and more held layers by 0.02 eV (0.9%), where the percentages are of those energies' mean size. ", "method": "Plane-wave PAW DFT in our DFT code. rev-vdW-DF2 made the structures and vibrations, from starts that learned potentials proposed, and r²SCAN+rVV10, optB88-vdW and RPBE are single points on those structures. optB88-vdW is close kin to rev-vdW-DF2, so their agreement shows little. RPBE has no dispersion, so it binds large fragments too weakly, to the slab and to each other. A star marks what is adsorbed. Energies are electronic, with no zero-point energy unless they say so. PET-MAD ran with D3 dispersion. The slab is Mo64, with its lowest 32 atoms held, in a cell of 1.12 nm² by 22.5 Å, with a dipole correction. Its k-mesh is 2×2 shifted for structures and 3×3 for energies, which are extrapolated from a Gaussian smearing of 0.2 eV. Each energy had a search for lower electronic states. rev-vdW-DF2's also tested for a magnet, and the other methods have spin only where it found one. In a bond or a structure the slab's atoms are marked (s) and the layer's (l), and z is from the slab's highest atom under the layer alone. Atoms count as bonded within 1.22 times the sum of their covalent radii plus 0.1 Å, and hollows of different stacking aren't told apart. Wavenumbers are with the slab held still, so by the reduced mass the stretch of a bond to one of its atoms is too low, by up to about half where that atom is much the lighter. The layer is held still too, so the stretch of a heavy atom's bond to one of its light atoms can be several times too low. The layer's copies are spectators, and whatever the equation names is added to them. Every structure has that same count, which stay whole on the slab but are arranged anew, and its energy is taken against the layer alone, as its own search arranged it, which needn't be the lowest way. What is added can squeeze the spectators into the rest of a small cell, which can cost more than on a wide face at this coverage. Only a metal atom that is added, bare or in a complex, may bond to spectators, and not if one of its ligands is their like. Any other bond to one counts as another species, and so as another step. Whether such a layer would form, or last at a process's temperature, isn't tested here. Each reactant and product is at its lowest found, in a cell of its own with the whole layer.", "the_layer_alone_in_rev-vdW-DF2": {"copies_by_their_bonds": {"C to 1 Mo; C to 2 Mo; C to 3 Mo; H to 1 Mo (×2)": 2, "C to 1 Mo; C to 3 Mo (×2); H to 1 Mo (×2)": 1}}, "search": "The learned potential PET-MAD began 18 scans and 40 guesses with the bonds half made, tried tops in 112 further arrangements of the spectators, and refined the lowest. DFT tried 2 of its lowest paths, and a lower one may exist. Moves between sites, of the spectators too, are taken to be faster than the step.", "known_errors": ["Against 15 barriers of small molecules on Ru, Rh, Ir and NiAl, derived from measurements (three are those of functionals that match molecular beams, one of them RPBE), the mean absolute error was 0.41 eV (46% of the mean size) in rev-vdW-DF2, 0.50 (55%) in r²SCAN+rVV10, 0.35 (39%) in optB88-vdW and 0.16 (18%) in RPBE. On average rev-vdW-DF2 put the 7 from the gas 0.56 eV (77%) too low, the 5 splittings on the surface 0.29 eV (31%) too low and the 3 recombinations 0.28 eV (22%) too high. In rev-vdW-DF2, 29 differences between them of over 0.2 eV (0.87 on average) were 58% off, and 86% had the right sign. So rev-vdW-DF2 missed our pass mark (0.2 eV and 25%, with differences under 50% off and 85% right in sign). RPBE met it. Trends between faces are barely tested. No measured case had a halogen, a precursor or a large ligand, or was on Mo or a silicide.", "That check is of clean faces. Among spectators only two values were checked, water's binding among O on Ru and CO's barrier to burning among O on Rh (with 0.44 of a layer, against the measured 0.5), and the mean absolute error was 0.18 eV (20% of the mean size) in rev-vdW-DF2, 0.33 (37%) in r²SCAN+rVV10, 0.18 (21%) in optB88-vdW and 0.27 (30%) in RPBE. These are too few for a pass.", "A lower arrangement may exist. A fragment that is no step's reactant has seldom had such a start.", "Of 161 random states and tops on covered faces, a search twice as long from another seed found one lower by over 0.1 eV for 29 (18%), by 1.12 eV at most, and only a higher one for 25. It found one for 1 of the 2 that had none.", "In 14 random cases with no spin in the narrower cells, VASP's r²SCAN+rVV10 gave the saddles' heights over their two ends within 0.008 eV of this program's on average (1.0% of their mean size), and 0.04 eV at worst."], "outcome": "On the lowest proposed path DFT couldn't converge this step's saddle, so the barrier is only an estimate, which may be too high or too low. The top is no stationary point: DFT relaxed it with its reacting coordinates held where PET-MAD's path was highest, and with springs on any other bond within the adsorbate that was about to part. ", "in_rev-vdW-DF2": {"apart": {"H*": "H to 3 Mo"}, "at_the_top": {"bonds_to_the_slab_Å": {"O1–Mo(s)": [2.15], "H2–Mo(s)": [2.06]}, "own_bonds_Å": {"O1–O3": 1.51, "O3–H4": 0.99}, "bader_charge_e": -0.65, "bader_charges_e": {"O1": -0.58, "H2": 0.04, "O3": -0.6, "H4": 0.49}, "work_function_eV": {"the_layer_alone": 3.64, "with_it": 4.07}, "wavenumbers_cm-1": "1205i 20i 82 154 201 287 351 549 767 1132 1270 3322", "to_the_nearest_spectators_Å": ["H2–H(l) 2.27", "H2–C(l) 2.37", "O1–H(l) 2.95"], "structure_Å": "O1 0.00 0.00 2.01; H2 -0.57 -0.97 1.30; O3 -0.84 0.78 2.99; H4 -1.22 1.46 2.38; Mo(s) -0.21 0.53 -0.06; H(l) 0.95 -2.46 2.09; C(l) -2.24 -2.41 2.17; H(l) 2.74 1.09 1.92"}}, "notes": ["H2O2* has no energy on this layer, as no state was found in which both stay whole, with no bond between them that would count as another species.", "OOH* has no energy on this layer, as no state was found in which both stay whole, with no bond between them that would count as another species.", "The clean face's top is no saddle."], "run_times": ["a search for a fragment's layers with the learned potential PET-MAD (128 atoms): 2,305 s on 16 vCPUs (AMD EPYC).", "anneals by molecular dynamics, and relaxations with a learned potential, and not DFT (88 atoms): 115 s on one shared H100.", "relaxations with a learned potential, and not DFT (88 atoms): 1 s on one shared H100.", "rev-vdW-DF2 relaxation of a slab in our DFT code, 4 runs (88 atoms): 65 to 91 s each on 16 vCPUs (AMD EPYC).", "rev-vdW-DF2 single point on a slab in our DFT code, with a search for lower electronic states, 4 runs (88 to 92 atoms): 32 to 305 s each on 16 vCPUs (AMD EPYC).", "a search for a fragment's poses with the learned potential PET-MAD (68 atoms): 184 s on 16 vCPUs (AMD EPYC).", "a search for a step's saddles with the learned potential PET-MAD, 2 runs (68 to 92 atoms): 1,837 to 3,313 s each on 16 vCPUs (AMD EPYC, Intel Xeon).", "a search for a fragment's poses among spectators with the learned potential PET-MAD (92 atoms): 551 s on 16 vCPUs (Intel Xeon).", "rev-vdW-DF2 search for a saddle and its ends in our DFT code, with the learned potential PET-MAD choosing the steps (92 atoms): 1,630 s on 16 vCPUs (AMD EPYC).", "r²SCAN+rVV10 single point on a slab in our DFT code, with a search for lower electronic states, 2 runs (88 to 92 atoms): 117 to 137 s each on 16 vCPUs (AMD EPYC).", "optB88-vdW single point on a slab in our DFT code, with a search for lower electronic states, 2 runs (88 to 92 atoms): 44 to 74 s each on 16 vCPUs (AMD EPYC).", "RPBE single point on a slab in our DFT code, with a search for lower electronic states, 2 runs (88 to 92 atoms): 41 s each on 16 vCPUs (AMD EPYC).", "rev-vdW-DF2 force constants of an adsorbate by finite differences in our DFT code (92 atoms): 352 s on 16 vCPUs (AMD EPYC)."]}